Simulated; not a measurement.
{"formula": "Ca10V6O25", "space_group": "P-6", "property": "Raman spectrum", "method": {"name": "harmonic modes at Γ, from force constants, Born charges and Raman tensors by perturbation theory in r²SCAN, with Placzek's formula for a powder's areas at 532 nm and 300 K, off resonance", "program": "The DFT code, with our own scripts for the modes, their symmetries and their areas", "known_error": "In our tests on 40 insulators, half of 110 measured Raman lines were met within 1.4%, and nine in ten within 7%; the line of largest area was the one that is measured strongest in 8 of 10 crystals (whose spectra we took from memory), and no efficiency was set against a measured one."}, "notes": ["Strongest means of largest area. Widths aren't calculated, and a narrow line may stand taller.", "A mode whose frequency is imaginary or zero has no Raman strength.", "Only a few kinds of bond are examined in naming a mode's motion, so it may also stretch others.", "Polar modes are given at their transverse frequencies, with only the Raman area that is scattered within about 15 cm⁻¹ of those. Their longitudinal and oblique waves scatter at other frequencies, and are left out of the lines, the total and the shares.", "A negative frequency is an imaginary one.", "Stability away from Γ wasn't calculated.", "The remaining notes are on the crystal's structure and ground state.", "In our tests on thirteen oxides of pentavalent V, the gap in r²SCAN was from 13% narrower than the measured one to 30% wider, and more often wider."], "caution": "Some of these results are doubtful; see the notes after them.", "structure": {"cell": {"a": 9.943, "c": 6.86}, "sites": [["Ca", "2g", 0, 0, 0.2448], ["Ca", "2h", "1/3", "2/3", 0.2513], ["Ca", "3j", 0.459, 0.1013, 0], ["Ca", "3k", 0.3834, 0.3233, 0.5], ["V", "3j", 0.0863, 0.7201, 0], ["V", "3k", 0.0263, 0.3045, 0.5], ["O", "1e", "2/3", "1/3", 0], ["O", "3j", 0.0243, 0.8506, 0], ["O", "3j", 0.19, 0.4749, 0], ["O", "3k", 0.076, 0.8802, 0.5], ["O", "3k", 0.1581, 0.4982, 0.5], ["O", "6l", 0.0216, 0.6003, 0.1979], ["O", "6l", 0.3436, 0.097, 0.3069]], "relaxed_in": "r²SCAN", "starting_structure": "a calculated one from the Alexandria database"}, "values": {"lines_allowed_by_symmetry": 64, "strongest_line_cm-1": 882, "strongest_line_percent_of_area": 26, "strongest_line_efficiency_1e-9_per_cm_per_sr": 180, "total_efficiency_1e-9_per_cm_per_sr": 720, "lines": [{"frequency_cm-1": -20, "symmetry": "E″", "area_percent_of_strongest": null, "kinetic_energy_and_motion": "O 66%, Ca 28%; turns VO₄ groups"}, {"frequency_cm-1": 77, "symmetry": "A′", "area_percent_of_strongest": 3, "kinetic_energy_and_motion": "O 53%, V 30%, Ca 17%; shifts VO₄ groups"}, {"frequency_cm-1": 84, "symmetry": "E′", "area_percent_of_strongest": 4, "kinetic_energy_and_motion": "Ca 45%, O 41%"}, {"frequency_cm-1": 90, "symmetry": "E″", "area_percent_of_strongest": 1, "kinetic_energy_and_motion": "O 50%, Ca 36%"}, {"frequency_cm-1": 100, "symmetry": "E′", "area_percent_of_strongest": 6, "kinetic_energy_and_motion": "O 47%, Ca 35%, V 18%"}, {"frequency_cm-1": 109, "symmetry": "A′", "area_percent_of_strongest": 1, "kinetic_energy_and_motion": "O 49%, V 26%, Ca 25%; shifts VO₄ groups"}, {"frequency_cm-1": 112, "symmetry": "E″", "area_percent_of_strongest": 2, "kinetic_energy_and_motion": "Ca 43%, O 36%, V 21%"}, {"frequency_cm-1": 116, "symmetry": "E′", "area_percent_of_strongest": 8, "kinetic_energy_and_motion": "Ca 48%, O 35%, V 18%"}, {"frequency_cm-1": 124, "symmetry": "A′", "area_percent_of_strongest": "<1", "kinetic_energy_and_motion": "O 42%, Ca 32%, V 27%; shifts VO₄ groups"}, {"frequency_cm-1": 128, "symmetry": "E″", "area_percent_of_strongest": "<1", "kinetic_energy_and_motion": "Ca 48%, O 28%, V 24%"}, {"frequency_cm-1": 146, "symmetry": "E′", "area_percent_of_strongest": "<1", "kinetic_energy_and_motion": "O 46%, Ca 32%, V 22%"}, {"frequency_cm-1": 155, "symmetry": "A′", "area_percent_of_strongest": 9, "kinetic_energy_and_motion": "O 54%, Ca 41%"}, {"frequency_cm-1": 163, "symmetry": "E′", "area_percent_of_strongest": 2, "kinetic_energy_and_motion": "Ca 44%, O 40%, V 15%"}, {"frequency_cm-1": 174, "symmetry": "E″", "area_percent_of_strongest": 2, "kinetic_energy_and_motion": "O 50%, Ca 46%"}, {"frequency_cm-1": 178, "symmetry": "A′", "area_percent_of_strongest": 7, "kinetic_energy_and_motion": "Ca 47%, O 40%"}, {"frequency_cm-1": 189, "symmetry": "E′", "area_percent_of_strongest": 1, "kinetic_energy_and_motion": "Ca 54%, O 34%"}, {"frequency_cm-1": 195, "symmetry": "E′", "area_percent_of_strongest": "<1", "kinetic_energy_and_motion": "O 49%, Ca 42%"}, {"frequency_cm-1": 195, "symmetry": "A′", "area_percent_of_strongest": 6, "kinetic_energy_and_motion": "O 47%, Ca 27%, V 27%"}, {"frequency_cm-1": 197, "symmetry": "E″", "area_percent_of_strongest": "<1", "kinetic_energy_and_motion": "O 60%, Ca 36%; turns VO₄ groups"}, {"frequency_cm-1": 204, "symmetry": "E″", "area_percent_of_strongest": "<1", "kinetic_energy_and_motion": "Ca 44%, O 43%"}, {"frequency_cm-1": 212, "symmetry": "A′", "area_percent_of_strongest": 1, "kinetic_energy_and_motion": "O 44%, Ca 39%, V 17%"}, {"frequency_cm-1": 216, "symmetry": "E′", "area_percent_of_strongest": 1, "kinetic_energy_and_motion": "Ca 58%, O 30%"}, {"frequency_cm-1": 219, "symmetry": "A′", "area_percent_of_strongest": 2, "kinetic_energy_and_motion": "Ca 49%, O 43%"}, {"frequency_cm-1": 223, "symmetry": "E″", "area_percent_of_strongest": 2, "kinetic_energy_and_motion": "Ca 47%, O 43%"}, {"frequency_cm-1": 233, "symmetry": "E′", "area_percent_of_strongest": 1, "kinetic_energy_and_motion": "Ca 58%, O 28%"}, {"frequency_cm-1": 236, "symmetry": "A′", "area_percent_of_strongest": "<1", "kinetic_energy_and_motion": "O 41%, Ca 32%, V 27%"}, {"frequency_cm-1": 244, "symmetry": "E′", "area_percent_of_strongest": 2, "kinetic_energy_and_motion": "Ca 64%, O 23%"}, {"frequency_cm-1": 266, "symmetry": "E′", "area_percent_of_strongest": 1, "kinetic_energy_and_motion": "O 48%, Ca 41%"}, {"frequency_cm-1": 267, "symmetry": "E″", "area_percent_of_strongest": 6, "kinetic_energy_and_motion": "O 71%, Ca 26%; turns VO₄ groups"}, {"frequency_cm-1": 270, "symmetry": "A′", "area_percent_of_strongest": 13, "kinetic_energy_and_motion": "Ca 77%"}, {"frequency_cm-1": 287, "symmetry": "A′", "area_percent_of_strongest": 12, "kinetic_energy_and_motion": "Ca 87%"}, {"frequency_cm-1": 308, "symmetry": "A′", "area_percent_of_strongest": 1, "kinetic_energy_and_motion": "Ca 94%"}, {"frequency_cm-1": 315, "symmetry": "E″", "area_percent_of_strongest": 11, "kinetic_energy_and_motion": "O 70%, Ca 27%"}, {"frequency_cm-1": 345, "symmetry": "E″", "area_percent_of_strongest": 15, "kinetic_energy_and_motion": "O 92%; bends VO₄ groups"}, {"frequency_cm-1": 350, "symmetry": "E′", "area_percent_of_strongest": 5, "kinetic_energy_and_motion": "O 84%; bends VO₄ groups"}, {"frequency_cm-1": 351, "symmetry": "A′", "area_percent_of_strongest": 3, "kinetic_energy_and_motion": "O 72%, V 15%; bends VO₄ groups"}, {"frequency_cm-1": 356, "symmetry": "E″", "area_percent_of_strongest": 20, "kinetic_energy_and_motion": "O 86%; bends VO₄ groups"}, {"frequency_cm-1": 363, "symmetry": "A′", "area_percent_of_strongest": 2, "kinetic_energy_and_motion": "O 74%, V 22%; bends VO₄ groups"}, {"frequency_cm-1": 366, "symmetry": "E′", "area_percent_of_strongest": 22, "kinetic_energy_and_motion": "O 84%; bends VO₄ groups"}, {"frequency_cm-1": 375, "symmetry": "E″", "area_percent_of_strongest": 22, "kinetic_energy_and_motion": "O 80%; bends VO₄ groups"}, {"frequency_cm-1": 392, "symmetry": "E′", "area_percent_of_strongest": 3, "kinetic_energy_and_motion": "O 72%, V 20%; bends VO₄ groups"}, {"frequency_cm-1": 398, "symmetry": "E″", "area_percent_of_strongest": 1, "kinetic_energy_and_motion": "O 89%; bends VO₄ groups"}, {"frequency_cm-1": 403, "symmetry": "A′", "area_percent_of_strongest": 9, "kinetic_energy_and_motion": "O 90%; bends VO₄ groups"}, {"frequency_cm-1": 407, "symmetry": "E′", "area_percent_of_strongest": 10, "kinetic_energy_and_motion": "O 86%; bends VO₄ groups"}, {"frequency_cm-1": 420, "symmetry": "E′", "area_percent_of_strongest": 1, "kinetic_energy_and_motion": "O 81%, V 16%; bends VO₄ groups"}, {"frequency_cm-1": 427, "symmetry": "A′", "area_percent_of_strongest": 10, "kinetic_energy_and_motion": "O 86%; bends VO₄ groups"}, {"frequency_cm-1": 438, "symmetry": "E′", "area_percent_of_strongest": 2, "kinetic_energy_and_motion": "O 86%"}, {"frequency_cm-1": 451, "symmetry": "A′", "area_percent_of_strongest": "<1", "kinetic_energy_and_motion": "O 80%, V 16%; bends VO₄ groups"}, {"frequency_cm-1": 461, "symmetry": "A′", "area_percent_of_strongest": 2, "kinetic_energy_and_motion": "O 85%; bends VO₄ groups"}, {"frequency_cm-1": 474, "symmetry": "E′", "area_percent_of_strongest": "<1", "kinetic_energy_and_motion": "O 87%; bends VO₄ groups"}, {"frequency_cm-1": 783, "symmetry": "E′", "area_percent_of_strongest": 1, "kinetic_energy_and_motion": "O 69%, V 31%; stretches V–O antisymmetrically"}, {"frequency_cm-1": 792, "symmetry": "A′", "area_percent_of_strongest": 6, "kinetic_energy_and_motion": "O 74%, V 26%; stretches V–O antisymmetrically"}, {"frequency_cm-1": 826, "symmetry": "E′", "area_percent_of_strongest": "<1", "kinetic_energy_and_motion": "O 67%, V 33%; stretches V–O antisymmetrically"}, {"frequency_cm-1": 832, "symmetry": "E″", "area_percent_of_strongest": 5, "kinetic_energy_and_motion": "O 67%, V 33%; stretches V–O antisymmetrically"}, {"frequency_cm-1": 835, "symmetry": "A′", "area_percent_of_strongest": 12, "kinetic_energy_and_motion": "O 72%, V 27%; stretches V–O antisymmetrically"}, {"frequency_cm-1": 844, "symmetry": "E″", "area_percent_of_strongest": 1, "kinetic_energy_and_motion": "O 68%, V 31%; stretches V–O antisymmetrically"}, {"frequency_cm-1": 845, "symmetry": "E′", "area_percent_of_strongest": 3, "kinetic_energy_and_motion": "O 71%, V 29%; stretches V–O antisymmetrically"}, {"frequency_cm-1": 869, "symmetry": "E′", "area_percent_of_strongest": "<1", "kinetic_energy_and_motion": "O 85%; stretches V–O"}, {"frequency_cm-1": 876, "symmetry": "A′", "area_percent_of_strongest": 8, "kinetic_energy_and_motion": "O 90%; stretches V–O"}, {"frequency_cm-1": 882, "symmetry": "E′", "area_percent_of_strongest": "<1", "kinetic_energy_and_motion": "O 91%; stretches V–O"}, {"frequency_cm-1": 882, "symmetry": "A′", "area_percent_of_strongest": 100, "kinetic_energy_and_motion": "O 89%; stretches V–O"}, {"frequency_cm-1": 892, "symmetry": "E′", "area_percent_of_strongest": "<1", "kinetic_energy_and_motion": "O 79%, V 20%; stretches V–O"}, {"frequency_cm-1": 894, "symmetry": "A′", "area_percent_of_strongest": 13, "kinetic_energy_and_motion": "O 72%, V 27%; stretches V–O antisymmetrically"}, {"frequency_cm-1": 956, "symmetry": "A′", "area_percent_of_strongest": 5, "kinetic_energy_and_motion": "O 72%, V 27%; stretches V–O antisymmetrically"}], "optical_modes_by_where_symmetry_allows_them": {"Raman": "24A′ + 16E″", "infrared": "16A″", "Raman and infrared": "24E′"}, "mean_electronic_permittivity": 3.36}, "ground_state": {"method": "r²SCAN", "program": "dft", "energy_above_hull_meV_per_atom": 0, "magnetic_order": "none"}, "notes_on_the_results": {"notes": ["In the vibration at 882 cm⁻¹, with the largest move of an atom taken as 0.1 Å, the first-order changes of length include −0.01 to +0.12 Å for V–O (1.69 to 1.74 Å long, and changing most at 1.71) and −0.08 to 0.00 Å for Ca–O (2.20 to 2.52 Å long, and changing most at 2.26).", "For the three strongest lines, the sites with at least 15% of the kinetic energy are: O6 (46%) and O7 (35%) in the A′ line at 882 cm⁻¹; O6 (43%) and O3 (16%) in the E″ line at 375 cm⁻¹; O3 (27%) and O6 (22%) in the E′ line at 366 cm⁻¹. An element's sites are numbered in the structure's order.", "With a least direct gap of only 2.73 eV in r²SCAN, the Raman strengths are rough, and in our test a gap of 1.2 eV gave ZnO the wrong strongest line. They grow fast as a gap narrows, so any error in the gap shows in them, and a laser of 2.33 eV that is near the real gap, or above it, gives other strengths, by resonance.", "The lowest frequency is too near zero to tell whether the crystal would distort, since for such a vibration a real one under 28 cm⁻¹ can't be told from an imaginary one.", "The remaining notes are on the crystal's structure and ground state.", "Learned potentials relaxed some other structures of this formula and put them higher, and DFT didn't calculate them, so one may still be lower."]}, "run_times": {"this_property": ["r²SCAN DFPT Γ-point phonons, permittivity and Born charges with their ground state (41 atoms, 36 k-points, further k-points of its own for the field's response): 3.8 min on 16 vCPUs (AMD EPYC).", "r²SCAN DFPT Raman tensors and χ⁽²⁾ with their ground state (41 atoms, 36 k-points, further k-points of its own for the field's response): 2.4 min on 16 vCPUs (AMD EPYC).", "Together these used 1.7 vCPU-hours."]}}